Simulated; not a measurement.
{"formula": "YbZn2P2", "space_group": "P-3m1", "property": "plasma frequency and Fermi velocity", "method": {"name": "r²SCAN", "program": "The DFT code and BoltzTraP2 26.3.1", "known_error": "In our tests on 28 metals, its plasma frequencies missed the measured ones by 13% in the median and were mostly too high, most of all in the magnets Fe and FeSn, at 1.7 and 2.6 times the measured."}, "notes": ["BoltzTraP2 interpolated the bands from 664 irreducible k-points. The sums over the Fermi surface are at 300 K, without spin–orbit coupling. The plasma frequency is Drude's, unscreened. All electrons are taken to have one mean free path λ, which isn't calculated. Correlations that make electrons heavier are left out.", "The remaining notes are on the crystal's structure and ground state.", "r²SCAN binds trivalent Yb too weakly, by about 0.6 eV for each Yb atom beyond its usual error, and divalent YbCl₂ by 0.4, in our tests against measurement."], "caution": "Some of these results are doubtful; see the notes after them.", "structure": {"cell": {"a": 4.01, "c": 6.617}, "sites": [["Yb", "1a", 0, 0, 0], ["Zn", "2d", "1/3", "2/3", 0.363], ["P", "2d", "1/3", "2/3", 0.7422]], "relaxed_in": "r²SCAN", "starting_structure": "a measured one from the Crystallography Open Database"}, "values": {"plasma_frequency_eV": 1.1, "rms_fermi_velocity_1e5_m_per_s": 2.51, "resistivity_times_mean_free_path_1e-16_ohm_m2": 128, "lowest_plasma_frequency_eV": 0.59, "highest_plasma_frequency_eV": 1.28, "resistivity_times_mean_free_path_along_best_axis_1e-16_ohm_m2": 101, "resistivity_times_mean_free_path_along_worst_axis_1e-16_ohm_m2": 265}, "ground_state": {"method": "r²SCAN", "program": "dft", "energy_above_hull_meV_per_atom": 0, "magnetic_order": "none"}, "notes_on_the_results": {"notes": ["The plasma frequency is 1.28 eV in the ab plane and 0.59 along c, with a root mean square of 1.10.", "The resistivity times λ is 101 × 10⁻¹⁶ Ω m² in the ab plane and 265 along c, with a harmonic mean of 128.", "r²SCAN puts ytterbium's filled 4f states too high, so the real crystal may be a semiconductor, with no Fermi surface.", "In this method it has few carriers, whose number rests on a slight overlap of the bands, so these figures are only rough.", "The remaining notes are on the crystal's structure and ground state.", "r²SCAN puts ytterbium's filled 4f states too high, which often closes a gap. In that functional the crystal's electrons nearly fill whole bands, so the real one may well be a semiconductor.", "Spin–orbit coupling takes the ground state's density of states at the Fermi level from 0.15 to 1.23 per eV per atom. So large a change may come from a sharp peak, and is then unreliable."]}, "run_times": {"this_property": ["r²SCAN single point with band energies, 4 runs (5 atoms, 576 k-points): from 13 s (bands at 101 k-points) to 19 s (bands at 320 k-points) on 4 vCPUs (AMD EPYC), summing to 67 s.", "r²SCAN single point with band energies (5 atoms, 576 k-points, bands at 664 k-points): 10 s on 16 vCPUs (AMD EPYC).", "BoltzTraP2, band interpolation and Boltzmann transport, 3 runs (5 atoms, 8 bands): from 12 s (101 irreducible k-points) to 13 s (664 irreducible k-points) on 4 vCPUs (Intel Xeon), summing to 38 s.", "Together these used 9.7 vCPU-minutes."]}}